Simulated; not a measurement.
{"formula": "K2Cu2ThS4", "space_group": "C2/m", "property": "spin–orbit splittings at the band edges", "method": {"name": "r²SCAN with spin–orbit coupling", "program": "dft", "known_error": "In our tests on 11 semiconductors with no atom heavier than tellurium, r²SCAN's split-off energies were typically 5% under the measured ones (in Carrier and Wei, arXiv:cond-mat/0403409), while its gaps are usually too narrow, and its spin splittings have had only one test against measurement (Sakano et al., arXiv:1205.3005)."}, "notes": ["The bands, and so the gap, were made self-consistent with spin–orbit coupling, with no atom moved.", "The crystal has an inversion, which with time reversal keeps every level twofold, so no band's spins are split.", "The remaining notes are on the crystal's structure and ground state.", "r²SCAN puts Cu's and Ag's filled d levels too high, so such a compound's gap is typically 0.6 to 1.1 eV too narrow, and can close."], "values": {"r²SCAN_gap_without_the_coupling_eV": 1.3, "r²SCAN_gap_with_the_coupling_eV": 1.28, "valence_top_at": "Γ", "conduction_bottom_at": "Γ", "valence_spin_splitting_meV": 0, "valence_spin_splitting_coefficient_α_eV_Å": 0, "conduction_spin_splitting_meV": 0, "conduction_spin_splitting_coefficient_α_eV_Å": 0}, "measured": ["Measured: optical gap 2.17 eV (at an unstated temperature, by optical spectroscopy)."], "structure": {"cell": {"a": 14.533, "b": 4.013, "c": 7.617, "beta": 110.18}, "sites": [["K", "4i", 0.1378, 0, 0.566], ["Cu", "4i", 0.3185, 0, 0.012], ["Th", "2a", 0, 0, 0], ["S", "4i", 0.2028, 0, 0.1728], ["S", "4i", 0.4767, 0, 0.2376]], "relaxed_in": "r²SCAN", "starting_structure": "a measured one from the Crystallography Open Database"}, "ground_state": {"method": "r²SCAN", "program": "dft", "energy_above_hull_meV_per_atom": 1, "magnetic_order": "none"}, "notes_on_the_results": {"notes": ["Without the coupling, neither edge is a threefold level that lies clear of the other bands, so no split-off energy is given."]}, "run_times": {"this_property": ["r²SCAN+SOC single point with band energies (9 atoms, 48 k-points, with a search for the band edges over many further k-points): 18 s on 16 vCPUs (AMD EPYC)."]}}